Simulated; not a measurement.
{"fragment": "CCHCHCC", "formula": "C5H2", "face": "Mo(111)", "about": "Part of a network of reactions for the thermal atomic layer deposition of Mo on itself. The slab was cut from the crystal at rev-vdW-DF2's lattice (a = 3.149 Å), and is 9.7 Å thick, with its lowest 50% of atoms held. In rev-vdW-DF2 its surface energy is 8% above that of the lowest face that was tried, (110). In rev-vdW-DF2's tests of this slab with Cl, CO and an adatom, a finer k-mesh than the energies' moved an energy of adsorption by up to 0.03 eV (1.5%), a wider cell (where the site was the same) by 0.010 eV (0.6%), and more held layers by 0.06 eV (3.7%), where the percentages are of those energies' mean size.", "method": "Plane-wave PAW DFT. rev-vdW-DF2 made the structures and vibrations, from starts that learned potentials proposed, and r²SCAN+rVV10, optB88-vdW and RPBE are single points on those structures. optB88-vdW is close kin to rev-vdW-DF2, so their agreement shows little, and RPBE has no dispersion, so it binds large fragments too weakly. A star marks what is adsorbed. Each fragment is alone in its cell on a clean face, where a film that grows is crowded and rough. Energies are electronic, with no zero-point energy unless they say so. The slab is Mo84, with its lowest 42 atoms held, in a cell of 1.20 nm² by 25 Å, with a dipole correction. Its k-mesh is 2×2 shifted for structures and 3×3 shifted for energies, which are extrapolated from a Gaussian smearing of 0.2 eV. Each energy had a search for lower electronic states. rev-vdW-DF2's also tested for a magnet, and the other methods have spin only where it found one. Free molecules and solids were relaxed in rev-vdW-DF2 too, in cells and meshes of their own, and each method has one cutoff for them and the slab. Atoms count as bonded within 1.22 times the sum of their covalent radii plus 0.1 Å, and hollows of different stacking aren't told apart. Wavenumbers are with the slab held still, so by the reduced mass the stretch of a bond to one of its atoms is too low, by up to about half where that atom is much the lighter.", "search": "The learned potential PET-MAD relaxed 112 starts, which were made by docking it at random sites. It then tried 96 changes to the lowest. Another learned potential relaxed 144 more starts. DFT relaxed 3 of the proposed structures.", "known_errors": ["Against 9 binding energies of H, O and small molecules on Ru, Rh and Ir, derived from measurements, the mean absolute error was 0.33 eV (29% of the mean size) in rev-vdW-DF2, 0.49 (43%) in r²SCAN+rVV10, 0.33 (29%) in optB88-vdW and 0.29 (25%) in RPBE. In rev-vdW-DF2, all of them were too strong. RPBE's error is mostly that of NH₃ and two alkanes, which it binds too weakly or not at all. In rev-vdW-DF2, 7 differences between them of over 0.2 eV (0.61 on average) were 25% off, and 100% had the right sign. So rev-vdW-DF2 missed our pass mark (0.2 eV and 25%, with differences under 50% off and 85% right in sign). Trends between faces are barely tested. No measured case had a halogen, a precursor or a large ligand, or was on Mo or a compound.", "A random 75 early fragments were searched again, about three times as hard and from another seed. In rev-vdW-DF2 that found a state over 0.1 eV lower (3% of a mean formation energy) in 6 of them, by at most 0.8 eV. The larger ones among them had had about 50 to 65 starts on PET-MAD, where later ones have 112."], "first_starts_that_became_something_else_on_PET-MAD": {"cyclo[CCCCHCH]*": 1}, "formation_energy_eV": {"reaction": "5 CH4(g) → CCHCHCC* + 9 H2(g)", "rev-vdW-DF2": 4.21, "r²SCAN+rVV10": 4.87, "optB88-vdW": 4.44, "RPBE": 5.99, "range": "1.78 eV, 36% of their mean size (0.66 eV without RPBE)", "signs": "agree"}, "in_rev-vdW-DF2": {"bonded": "C to 4 Mo (×3); C to 1 Mo (×2)", "bonds_to_the_slab_Å": {"C1–Mo(s)": [2.17, 2.21, 2.24, 2.27], "C2–Mo(s)": [2.27, 2.3, 2.45, 2.6], "C3–Mo(s)": [2.35], "C5–Mo(s)": [2.27], "C7–Mo(s)": [2.1, 2.19, 2.26, 2.27]}, "own_bonds_Å": {"C1–C2": 1.44, "C2–C3": 1.45, "C3–H4": 1.09, "C3–C5": 1.43, "C5–H6": 1.1, "C5–C7": 1.45}, "bader_charge_e": -2.46, "bader_charges_e": {"C1": -0.89, "C2": -0.5, "C3": -0.14, "H4": 0.04, "C5": -0.14, "H6": 0.04, "C7": -0.89}, "work_function_eV": {"clean": 4.27, "with_it": 4.17}, "d_band_centre_of_the_bonded_atoms_when_clean_eV": -0.17, "largest_move_of_a_slab_atom_Å": 0.17, "wavenumbers_cm-1": "229 258 313 337 364 379 417 459 482 552 712 763 816 909 1038 1102 1183 1289 1313 3025 3044", "poses_and_their_eV_above_it_on_the_structures_mesh": [["C to 4 Mo (×3); C to 1 Mo (×2)", 0.0], ["C to 4 Mo (×2); C to 1 Mo (×2); C to 2 Mo", 0.38], ["C to 4 Mo (×2); C to 1 Mo (×2); C to 2 Mo", 0.42]], "structure_Å": "C1 0.00 0.00 0.53; C2 1.01 -1.00 0.79; C3 2.00 -1.06 1.85; H4 1.93 -0.37 2.70; C5 3.03 -2.05 1.80; H6 3.74 -2.14 2.62; C7 3.14 -2.82 0.57; Mo(s) 0.94 -0.12 -1.50; Mo(s) -1.76 0.34 -0.69; Mo(s) -0.86 -2.04 0.04; Mo(s) 0.05 2.16 0.06; Mo(s) 1.55 -2.59 -0.78; Mo(s) 3.48 -0.64 0.07; Mo(s) 4.28 -3.05 -1.28; Mo(s) 2.59 -4.95 0.04"}, "run_times": ["a search for a fragment's poses with the learned potential PET-MAD (91 atoms): 357 s on 16 vCPUs (AMD EPYC).", "relaxations with a learned potential, and not DFT (91 atoms): 21 s on one shared H100.", "rev-vdW-DF2 relaxation of a slab, 4 runs (84 to 91 atoms): 71 to 263 s each on 16 vCPUs (AMD EPYC, Intel Xeon).", "rev-vdW-DF2 single point on a slab, with a search for lower electronic states, 3 runs (84 to 91 atoms): 55 to 929 s each on 16 vCPUs (AMD EPYC, Intel Xeon).", "r²SCAN+rVV10 single point on a slab, with a search for lower electronic states, 2 runs (84 to 91 atoms): 183 to 543 s each on 16 vCPUs (AMD EPYC, Intel Xeon).", "optB88-vdW single point on a slab, with a search for lower electronic states, 2 runs (84 to 91 atoms): 81 s each on 16 vCPUs (AMD EPYC, Intel Xeon).", "RPBE single point on a slab, with a search for lower electronic states, 2 runs (84 to 91 atoms): 168 to 196 s each on 16 vCPUs (Intel Xeon).", "rev-vdW-DF2 force constants of an adsorbate by finite differences in the DFT code, 2 runs (91 atoms): 426 to 611 s each on 16 vCPUs (AMD EPYC)."]}